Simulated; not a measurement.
{"formula": "Y4Ru3", "space_group": "I-43m", "property": "relaxed structure and formation energy", "method": {"name": "r²SCAN", "program": "dft", "known_error": "On alloys and other crystals with few anions or none in our tests, it missed measured formation enthalpies by 0.05 eV per atom and volumes by 1.5% on average. Its competing phases and elements may have used one too. Put on one zero, their energies agreed within 0.13 meV per atom in nine of ten, but about one magnetic run in fifty ended in another state."}, "notes": ["A learned potential took the relaxation's first steps, and DFT finished it. No distortion of lower symmetry was looked for, except any that an order of spins or orbitals brings, so the crystal may be unstable against one.", "The hull is built from a list of measured and predicted phases of these elements, in the same method. Most of those were relaxed by a learned potential and then loosely by DFT, which in a few left the potential's cell as it was.", "In our tests the cohesive energies of 22 transition metals missed by 0.4 eV per atom on average, and a compound carries its elements' errors in proportion.", "The states at the Fermi level are averaged over about 0.1 eV.", "The formation energy is relative to hcp Y (ferromagnetic in r²SCAN, unlike the real metal; the moments lower that metal by about 40 meV per Y atom) and hcp Ru."], "caution": "Some of these results are doubtful; see the notes after them.", "values": {"formation_energy_eV_per_atom": -0.328, "energy_above_hull_meV_per_atom": 1, "cohesive_energy_eV_per_atom": 5.38, "band_gap_eV": 0.0, "states_at_fermi_level_per_eV_per_atom": 0.48, "unenhanced_sommerfeld_coefficient_mJ_per_K2_per_mol_of_atoms": 1.13, "density_g_per_cm3": 7.18, "volume_Å3_per_atom": 21.78, "magnetic_order": "none", "dimensions_of_bonding": 3, "is_polar": false, "nearest_neighbours_Å": {"Y–Ru": 2.79}, "neighbours": {"Y": "6 Ru (3 at 2.79 and 3 at 3.11 Å) and 6 Y at 3.46 Å", "Ru": "8 Y (4 at 2.79 and 4 at 3.11 Å) and 4 Ru at 3.37 Å"}, "lowest_mixture_of_other_formulas": [{"formula": "Y3Ru2", "space_group": "I4/mmm", "share_of_atoms": 0.893, "formation_energy_eV_per_atom": -0.331, "structure_is_by_analogy": true}, {"formula": "YRu2", "space_group": "P6_3/mmc", "share_of_atoms": 0.107, "formation_energy_eV_per_atom": -0.314, "structure_is_from": "the Materials Project"}], "energy_above_that_mixture_meV_per_atom": 1}, "structure": {"cell": {"a": 6.73}, "sites": [["Y", "8c", 0.2082, 0.2082, 0.2082], ["Ru", "6b", 0, 0.5, 0.5]], "relaxed_in": "r²SCAN", "before_relaxation": {"source": "a guess, made by putting other elements into another crystal's structure, and relaxing or resizing it with learned potentials", "space_group": "I-43m", "cell": {"a": 6.748}, "sites": [["Y", "8c", 0.2196, 0.2196, 0.2196], ["Ru", "6b", 0, 0.5, 0.5]]}}, "notes_on_the_results": {"notes": ["Learned potentials relaxed some other structures of this formula and put them higher, and DFT didn't calculate them, so one may still be lower.", "No lower state came from starting with parallel or opposed spins."]}, "run_times": {"relaxation_and_ground_state": ["The learned potential PET-MAD, first guess at the structure, which DFT may not use (7 atoms): 13 s on 4 vCPUs (AMD EPYC).", "r²SCAN single point, 9 runs: from 7 s (7 atoms, 6×6×6 k-mesh, light settings) to 41 s (14 atoms, 108 k-points, spin-polarised, light settings) on 4 vCPUs (AMD EPYC), summing to 2.3 min.", "r²SCAN relaxation (7 atoms, 7×7×7 k-mesh, 5 steps): 14 s on 4 vCPUs (AMD EPYC).", "r²SCAN single point with band energies (7 atoms, 7×7×7 k-mesh, bands at 68 k-points): 18 s on 4 vCPUs (AMD EPYC).", "Together these used 12 vCPU-minutes."]}}